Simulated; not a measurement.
{"formula": "CuMgPdF6", "space_group": "P4_2nm", "property": "lattice thermal conductivity", "of": {"temperature_K": 300}, "method": {"name": "harmonic phonons by finite displacements in r²SCAN", "program": "Our DFT code for the forces and phonopy 4.13 for the interpolation, with our own scripts for the force constants and sums", "known_error": "In our tests of r²SCAN, 11 of 136 crystals with a measured structure had an imaginary mode, and in 7 crystals whose lowest mode was at 20i to 73i cm⁻¹, VASP's lay within 9 cm⁻¹ of it."}, "notes": ["The remaining notes are on the crystal's structure and ground state.", "r²SCAN can choose the wrong magnetic order, or give one to a crystal that really has none."], "caution": "Some of these results are doubtful; see the notes after them.", "structure": {"cell": {"a": 4.722, "c": 9.682}, "sites": [["Cu", "2a", 0, 0, 0], ["Mg", "2a", 0, 0, 0.3354], ["Pd", "2a", 0, 0, 0.6689], ["F", "4c", 0.1841, 0.1841, 0.174], ["F", "4c", 0.2108, 0.2108, 0.4919], ["F", "4c", 0.2071, 0.2071, 0.8419]], "relaxed_in": "r²SCAN", "starting_structure": "a calculated one from the Alexandria database"}, "values": {"conductivity_W_per_m_K": null}, "ground_state": {"method": "r²SCAN", "program": "our DFT code", "energy_above_hull_meV_per_atom": 39, "magnetic_order": "antiferromagnetic", "kind_of_order_is_decided_in_this_method": false}, "notes_on_the_results": {"notes": ["No conductivity was calculated, since the Boltzmann equation needs every phonon to be real.", "There are imaginary modes at 4 of the 6 wavevectors that were calculated. The lowest calculated mode is 43i cm⁻¹ at Z. It has 55% of its kinetic energy on F and 31% on Pd, and moves the atoms mostly perpendicular to c. F moves furthest. So the crystal would distort at 0 K, unless zero-point motion prevents it. Heat can make such a structure stable, which harmonic phonons can't show.", "The remaining notes are on the crystal's structure and ground state.", "The magnetic order is undecided, since the lowest states are too close to rank with confidence.", "Without a U, the gap in r²SCAN of a compound with moments on an open d shell can be several times too narrow."]}, "run_times": {"this_property": ["Our DFT code, r²SCAN single point, 74 runs (spin-polarised): from 29 s (18 atoms, 288 k-points) to 3.0 min (36 atoms, 144 k-points) on 16 vCPUs (AMD EPYC), summing to 2.1 h.", "Our DFT code, PBEsol+U single point, 5 runs (18 atoms, spin-polarised): from 11 s (32 k-points, light settings) to 49 s (192 k-points) on 4 vCPUs (AMD EPYC), summing to 2.0 min.", "Our DFT code, PBEsol+U search for the lowest filling of the orbitals, 2 runs (18 atoms, 18 k-points, spin-polarised, light settings): 15 to 50 s each on 4 vCPUs (AMD EPYC).", "Our DFT code, PBEsol+U relaxation (18 atoms, 75 k-points, spin-polarised, 5 steps): 21 s on 16 vCPUs (AMD EPYC).", "Our DFT code, PBEsol+U single point with band energies, 5 runs (18 atoms, 192 k-points, spin-polarised): from 16 s (bands at 15 k-points) to 22 s (bands at 44 k-points) on 16 vCPUs (AMD EPYC), summing to 98 s.", "Our DFT code, PBEsol+U single point with band energies (18 atoms, 192 k-points, bands at 6 k-points, spin-polarised): 57 s on 4 vCPUs (AMD EPYC).", "Our DFT code, PBEsol+U DFPT permittivity and Born charges with their ground state (18 atoms, 64 k-points, further k-points of its own for the field's response, spin-polarised): 87 s on 16 vCPUs (AMD EPYC).", "phonopy, phonon spectrum and thermal properties from given force constants (18 atoms): 3 s on 4 vCPUs (AMD EPYC).", "phonopy, phonon density of states from given force constants (18 atoms): 2 s on 4 vCPUs (AMD EPYC).", "Together these used 35 vCPU-hours."]}}